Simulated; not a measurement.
{"formula": "Ag3F8", "space_group": "P2_1/c", "property": "electronic permittivity and Born charges", "method": {"name": "HSE06 perturbation theory, with the ions held, on the structure from r²SCAN, in its magnetic order and averaged over that order's domains", "program": "dft", "known_error": "In our tests of HSE06 on 15 magnetic insulators, beside four in which it gave no value or didn't finish, the electronic permittivity was typically 6% from the measured one, and no crystal's mean error was much over 10%, except in two compounds of Eu, whose values were 20 and 51% too high, but no tested crystal had a moment on a 4d or 5d metal."}, "notes": ["The indices and the reflectance, at normal incidence, hold well below the gap and above the vibrations, and the polarisability is by Clausius and Mossotti's relation. A single permittivity is a mean over directions, and the single index and the reflectance follow from the mean electronic permittivity. The principal indices are listed lowest first, and the birefringence is their spread.", "Tensors have x along a and y in the plane of a and b, and a Born tensor is that of the atom at its site's listed position, with a row for each direction of the field. An element's sites are numbered in the structure's order.", "The structure's stability wasn't tested in HSE06.", "The remaining notes are on the crystal's structure and ground state.", "r²SCAN can choose the wrong magnetic order, or give one to a crystal that really has none."], "caution": "Some of these results are doubtful; see the notes after them.", "structure": {"cell": {"a": 4.952, "b": 11.155, "c": 6.961, "beta": 128.99}, "sites": [["Ag", "2a", 0, 0, 0], ["Ag", "4e", 0.2506, 0.1855, 0.5218], ["F", "4e", 0.0522, 0.7183, 0.7695], ["F", "4e", 0.0894, 0.0347, 0.3373], ["F", "4e", 0.4173, 0.1679, 0.208], ["F", "4e", 0.4621, 0.5928, 0.6711]], "relaxed_in": "r²SCAN", "starting_structure": "a measured one from the Crystallography Open Database"}, "values": {"electronic_permittivity": 3.43, "refractive_index": 1.85, "principal_refractive_indices": [1.548, 1.949, 2.025], "birefringence": 0.476, "reflectance_below_the_gap": 0.089, "electronic_polarisability_Å3_per_formula_unit": 16.0, "electronic_permittivity_tensor": [[2.41, 0, 0.15], [0, 3.8, 0], [0.15, 0, 4.08]], "born_charges_e": [{"site": "Ag1", "mean": 2.6, "tensor": [[2.17, -0.02, 0.1], [-0.66, 2.8, 0.41], [0.22, -0.14, 2.84]]}, {"site": "Ag2", "mean": 2.6, "tensor": [[1.51, -0.21, 0.14], [0.07, 3.03, -0.28], [-0.05, 0.31, 3.26]]}, {"site": "F1", "mean": -0.87, "tensor": [[-0.73, 0.14, -0.09], [0.06, -0.76, 0.54], [-0.02, 0.51, -1.11]]}, {"site": "F2", "mean": -1.04, "tensor": [[-0.53, 0, 0.24], [0.14, -1.32, -0.74], [0.34, -0.92, -1.28]]}, {"site": "F3", "mean": -0.92, "tensor": [[-0.65, -0.26, 0.07], [-0.17, -1.3, 0.38], [0.06, 0.48, -0.79]]}, {"site": "F4", "mean": -1.07, "tensor": [[-0.69, -0.28, -0.41], [-0.34, -1.04, -0.87], [-0.45, -0.83, -1.49]]}]}, "ground_state": {"method": "r²SCAN", "program": "dft", "energy_above_hull_meV_per_atom": 0, "magnetic_order": "antiferromagnetic", "kind_of_order_is_decided_in_this_method": false}, "notes_on_the_results": {"notes": ["Where the gap without exact exchange is narrow or closed, as it is here, HSE06's electronic permittivity can be far off.", "The remaining notes are on the crystal's structure and ground state.", "The magnetic order is undecided, since the lowest states are too close to rank with confidence.", "The gap depends on the order: in r²SCAN and on the same k-points, another state, with a net moment of 1.0 μB per formula unit, has a gap that is 0.11 eV narrower.", "Without a U, the gap in r²SCAN of a compound with moments on an open d shell can be several times too narrow."]}, "run_times": {"this_property": ["HSE06 single point (44 atoms, 16 k-points, spin-polarised): 2.7 min on 16 vCPUs (AMD EPYC).", "HSE06 DFPT permittivity and Born charges with their ground state (44 atoms, 16 k-points, spin-polarised): 2.4 h on 32 vCPUs (AMD EPYC).", "Together these used 77 vCPU-hours."]}}